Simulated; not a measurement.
{"formula": "Mn6O11F", "space_group": "Cm", "property": "magnetic ground state among collinear orders", "method": {"name": "r²SCAN+U (U = 1.7 eV on Mn)", "program": "dft", "known_error": "On oxides and halides with a U in our tests, it told rightly whether a magnet has a net moment or is an antiferromagnet in 158 of 184, missed measured ordered moments by 0.3 μB on average, and gave an order to 10 of 11 that really have none. Its competing phases and elements may have used any of our builds. Put on one zero, their energies agreed within 0.13 meV per atom in nine of ten, but about one magnetic run in fifty ended in another state."}, "notes": ["The moments are spins alone, and a site's is that within a sphere whose radius is about 0.4 of its atom's shortest bond.", "A label such as Mn1 counts that element's sites, in the structure's order.", "In our tests on oxides, the gap in r²SCAN with a U missed measured ones by 0.5 eV on average, and was about as often too wide as too narrow."], "caution": "Some of these results are doubtful; see the notes after them.", "values": {"magnetic_order": "ferrimagnetic", "kind_of_order_is_decided_in_this_method": false, "net_moment_μB_per_formula_unit": 7.0, "magnetisation_T": 0.48, "site_moments_μB": {"Mn1": 2.7, "Mn2": 3.15, "Mn3": -2.49, "Mn4": 2.66, "Mn5": 2.55, "Mn6": -2.47, "O1": -0.04, "O4": 0.04, "O7": -0.04, "O8": -0.04, "F": 0.03}, "list_of_orders": [{"order": "parallel spins", "energy_meV_per_magnetic_atom": 0}, {"order": "spins opposed in none of the Mn4–Mn5 pairs at 2.83 Å, all of the Mn3–Mn6 pairs at 2.92 Å, none of the Mn2–Mn3 pairs at 2.92 Å, none of the Mn1–Mn3 pairs at 3.45 Å, none of the Mn3–Mn5 pairs at 3.47 Å and none of the Mn1–Mn3 pairs at 3.47 Å", "energy_meV_per_magnetic_atom": 7.9}, {"order": "spins opposed in all of the Mn4–Mn5 pairs at 2.83 Å, none of the Mn3–Mn6 pairs at 2.92 Å, all of the Mn2–Mn3 pairs at 2.92 Å, all of the Mn1–Mn3 pairs at 3.45 Å, all of the Mn3–Mn5 pairs at 3.47 Å and none of the Mn1–Mn3 pairs at 3.47 Å", "energy_meV_per_magnetic_atom": 8.1}, {"order": "the ground state's order (spins opposed in none of the Mn4–Mn5 pairs at 2.83 Å, none of the Mn3–Mn6 pairs at 2.92 Å, all of the Mn2–Mn3 pairs at 2.92 Å, all of the Mn1–Mn3 pairs at 3.45 Å, all of the Mn3–Mn5 pairs at 3.47 Å and all of the Mn1–Mn3 pairs at 3.47 Å)", "energy_meV_per_magnetic_atom": 11.9}]}, "structure": {"cell": {"a": 8.601, "b": 6.198, "c": 6.994, "beta": 113.18}, "sites": [["Mn", "2a", 0, 0, 0], ["Mn", "2a", 0.0037, 0, 0.4826], ["Mn", "2a", 0.3293, 0, 0.8286], ["Mn", "2a", 0.3345, 0, 0.3191], ["Mn", "2a", 0.6525, 0, 0.6627], ["Mn", "2a", 0.6666, 0, 0.1607], ["O", "2a", 0.1064, 0, 0.2809], ["O", "2a", 0.23, 0, 0.0267], ["O", "2a", 0.4297, 0, 0.6209], ["O", "2a", 0.5665, 0, 0.3666], ["O", "2a", 0.7645, 0, 0.9571], ["O", "4b", -0.0026, 0.3052, 0.9918], ["O", "4b", 0.1652, 0.1963, 0.6635], ["O", "4b", 0.3307, 0.3049, 0.3221], ["F", "2a", 0.8866, 0, 0.6941]], "relaxed_in": "r²SCAN+U (U = 1.7 eV on Mn)", "starting_structure": "a calculated one from the Materials Project"}, "ground_state": {"method": "r²SCAN+U", "program": "dft", "energy_above_hull_meV_per_atom": 30}, "notes_on_the_results": {"notes": ["By their coarse meshes of k-points, the list's energies can be several meV off.", "Another structure of this formula, one from the Materials Project in space group Amm2, lies 5 meV per atom below the crystal.", "The magnetic order is undecided, since the runs disagree on how the lowest states rank. One of them has a net moment of 13.0 μB per formula unit, and the values are for another. Spins are parallel out to 2.86 Å, and opposed in all of the Mn2–Mn6 pairs at 2.89 Å and in all of the Mn2–Mn3 pairs at 2.89 Å.", "This is the lowest state found from 48 collinear starts. The list's distances and energies, per Mn, are from rougher runs with fewer k-points, on the structure relaxed from parallel spins. With the two compared states relaxed and with the full k-points, this state lies 0.3 meV per Mn below parallel spins. The list leaves out further states, from +9.2 up.", "This order ends lower than in the list, after a relaxation that shifts atoms by up to 0.08 Å.", "The electrons with a U may settle in several states, and this is the lowest that a search found in this cell."]}}